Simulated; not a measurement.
{"formula": "K4ScNp3O12", "space_group": "C2/m", "property": "Bader charges", "method": {"name": "r²SCAN+U (U = 1 eV on Np), with Bader's analysis of the density", "program": "our DFT code", "known_error": "In our tests on over 100 crystals, our DFT code's and VASP's mean charges of an element differed by 0.01 e in the median, and by about 0.3 e at most, in perchlorates, where our DFT code's match a calculation with all the electrons."}, "notes": ["Sites are numbered by element in the order of the structure's list, and are given only where an element's atoms differ by 0.05 e or more.", "A Bader charge is not an oxidation state: in a salt it's usually smaller, and in an alloy it also counts how the atoms share the space.", "Our own script averages the atoms' charges, and gives any maximum of the density on a bond between two like atoms of a non-metal or metalloid to those atoms.", "The values leave out spin–orbit coupling.", "The remaining notes are on the crystal's structure and ground state.", "The ground state's moments on neptunium are the spins alone, without the orbital moments that spin–orbit coupling brings. The real moments on neptunium, and their order, may be quite different, or they may vanish.", "With spin–orbit coupling a gap in r²SCAN+U is usually too narrow, so it needn't be nearer the real one than the gap without.", "r²SCAN+U can choose the wrong magnetic order, or give one to a crystal that really has none.", "With a U, an order of the f orbitals can distort a crystal far more than it really does."], "caution": "The crystal's structure or ground state is in some doubt; see the notes after the results.", "values": {"mean_charges_e": {"K": 0.85, "Sc": 2.15, "Np": 2.79, "O": -1.16}, "charges_of_unlike_sites_e": {"Np1": 2.83, "Np2": 2.7, "Np3": 2.83}, "mean_basin_volumes_Å3": {"K": 17.7, "Sc": 9.1, "Np": 14.1, "O": 14.7}}, "structure": {"cell": {"a": 11.88, "b": 8.432, "c": 8.41, "beta": 134.84}, "sites": [["K", "4e", 0.25, 0.25, 0], ["K", "4f", 0.25, 0.25, 0.5], ["Sc", "2a", 0, 0, 0], ["Np", "2b", 0, 0.5, 0], ["Np", "2c", 0, 0, 0.5], ["Np", "2d", 0, 0.5, 0.5], ["O", "4g", 0, 0.2575, 0], ["O", "4h", 0, 0.2608, 0.5], ["O", "4i", 0.0009, 0, 0.2616], ["O", "4i", 0.2569, 0, 0.2549], ["O", "4i", 0.2583, 0, 0.7637], ["O", "4i", 0.496, 0, 0.7472]], "relaxed_in": "r²SCAN+U (U = 1 eV on Np)", "starting_structure": "a calculated one from the Alexandria database"}, "ground_state": {"method": "r²SCAN+U", "program": "our DFT code", "energy_above_hull_meV_per_atom": 20, "magnetic_order": "ferrimagnetic", "kind_of_order_is_decided_in_this_method": false}, "notes_on_the_results": {"notes": ["The remaining notes are on the crystal's structure and ground state.", "The crystal's structure is within 0.1 Å of space group I4/mmm.", "The crystal's relaxation began in space group Im-3m with 20 atoms in the primitive cell, and didn't keep that symmetry.", "The magnetic order is undecided, since the lowest states are too close to rank with confidence."]}, "run_times": {"this_property": ["Our DFT code, r²SCAN+U single point with Bader charges (20 atoms, 150 k-points, spin-polarised): 77 s on 16 vCPUs (Intel Xeon)."]}}